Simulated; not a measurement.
{"formula": "K2BaBiH", "space_group": "P4/mmm", "property": "spin–orbit splittings at the band edges", "method": {"name": "r²SCAN with spin–orbit coupling", "program": "dft", "known_error": "In our tests on 11 semiconductors with no atom heavier than tellurium, r²SCAN's split-off energies were typically 5% under the measured ones (in Carrier and Wei, arXiv:cond-mat/0403409), while its gaps are usually too narrow, and its spin splittings have had only one test against measurement (Sakano et al., arXiv:1205.3005)."}, "notes": ["The bands, and so the gap, were made self-consistent with spin–orbit coupling, with no atom moved.", "The crystal has an inversion, which with time reversal keeps every level twofold, so no band's spins are split.", "The remaining notes are on the crystal's structure and ground state.", "The ground state's two gaps alone don't show whether spin–orbit coupling has inverted the bands.", "Without spin–orbit coupling, the gap in r²SCAN+rVV10 of a compound of Pb, Bi or Po can be far wider than the real one, as it is in PbTe and Bi₂Te₃.", "With spin–orbit coupling a gap in r²SCAN+rVV10 is usually too narrow, unless the bands are inverted, so it needn't be nearer the real one than the gap without."], "caution": "Some of these results are doubtful; see the notes after them.", "values": {"r²SCAN_gap_without_the_coupling_eV": 0.78, "r²SCAN_gap_with_the_coupling_eV": 0.25, "valence_top_at": "Γ", "conduction_bottom_at": "A", "valence_spin_splitting_meV": 0, "valence_spin_splitting_coefficient_α_eV_Å": 0, "conduction_spin_splitting_meV": 0, "conduction_spin_splitting_coefficient_α_eV_Å": 0}, "structure": {"cell": {"a": 5.263, "c": 5.725}, "sites": [["K", "2e", 0, 0.5, 0.5], ["Ba", "1a", 0, 0, 0], ["Bi", "1c", 0.5, 0.5, 0], ["H", "1b", 0, 0, 0.5]], "relaxed_in": "r²SCAN+rVV10", "starting_structure": "a calculated one from the Alexandria database"}, "ground_state": {"method": "r²SCAN+rVV10", "program": "dft", "energy_above_hull_meV_per_atom": 4, "magnetic_order": "none"}, "notes_on_the_results": {"notes": ["In so narrow a gap the coupling may have inverted the bands, which this calculation doesn't check.", "Without the coupling, the valence edge at Γ has three levels within 370 meV. With it, the second pair of levels there lies 345 meV lower than the first, and the third 1.82 eV lower. The closest fit to one threefold level has a split-off energy of 1.61 eV. That doesn't count as a value, since levels so far apart may be unrelated, and fit by chance.", "Without the coupling, the conduction edge isn't a threefold level that lies clear of the other bands, so it gets no split-off energy."]}, "run_times": {"this_property": ["r²SCAN single point, 2 runs (5 atoms): 4 s (54 k-points) and 9 s (250 k-points) on 4 vCPUs.", "r²SCAN single point with band energies, 2 runs (5 atoms, 150 k-points): 7 s (bands at 6 k-points) and 17 s (bands at 98 k-points) on 4 vCPUs (Intel Xeon).", "r²SCAN+SOC single point with band energies (5 atoms, 5×5×5 k-mesh, with a search for the band edges over many further k-points): 7 s on 16 vCPUs (Intel Xeon).", "Together these used 4.3 vCPU-minutes."]}}